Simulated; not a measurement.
{"formula": "RbTl3(SeO4)2", "space_group": "P-3m1", "property": "orbital make-up of the electronic states", "method": {"name": "r²SCAN, with Löwdin's projections of the states", "program": "our DFT code", "known_error": "In our tests on 61 crystals, our DFT code and VASP agreed within 0.05 eV on a centre and 1 point on a share nine times in ten, but another choice of orbitals often changes a share by 10 to 60% of itself, and typically moves a centre by 0.1 eV, or by 0.3 for an early metal's d and 0.7 for a metal's p."}, "notes": ["Our DFT code projects the states on free atoms' orbitals, made orthogonal by Löwdin's method, and our own script averages over energy, so counts and shares are approximate.", "A shell's centre is the mean energy of the middle 80% of its filled states, over all its element's atoms, and its marks are the means around their 10% and 90% points. Its count includes its share of the bonds, so a formally empty shell has one too.", "What a shell has below the lowest energy that is counted, as in the 2s bands of N, O and F, is left out, so its count can be short.", "Energies are from the valence-band top, and states are counted down to −12 eV, or −17 for Rb 4p and Tl 6s. A shell may have gaps between its marks, so its centre is a mean and needn't be a level. Weight in a distant band can pull a mark far out, and the centre too.", "The shares of the highest filled and the lowest empty state are means over any states that are degenerate with them. Those within 0.3 eV can differ, since a flatter band nearby can outweigh that state.", "The rest of the states lies in shells that aren't named, such as most elements' outer s, or in no orbital, as between the atoms. Most metals' empty p shells aren't projected on, so their neighbours' counts and shares take in part of that weight.", "These states are calculated without spin–orbit coupling, which would split Rb 4p, Se 4p and Tl 6p.", "The remaining notes are on the crystal's structure and ground state.", "The gap in r²SCAN is typically 20 to 30% too narrow, by our tests.", "With spin–orbit coupling a gap in r²SCAN is usually too narrow, so it needn't be nearer the real one than the gap without."], "structure": {"cell": {"a": 6.117, "c": 8.295}, "sites": [["Rb", "1a", 0, 0, 0], ["Tl", "1b", 0, 0, 0.5], ["Tl", "2d", "1/3", "2/3", 0.199], ["Se", "2d", "1/3", "2/3", 0.6929], ["O", "2d", "1/3", "2/3", 0.4948], ["O", "6i", 0.1869, 0.8131, 0.7616]], "relaxed_in": "r²SCAN", "starting_structure": "a calculated one from the Alexandria database"}, "values": {"filled_shells": {"Rb 4p": {"electrons_per_atom": 5.9, "centre_eV": -8.73, "lower_mark_eV": -9.4, "upper_mark_eV": -7.8}, "Tl 6s": {"electrons_per_atom": 1.9, "centre_eV": -2.46, "lower_mark_eV": -4.7, "upper_mark_eV": -0.4}, "Tl 6p": {"electrons_per_atom": 0.5, "centre_eV": -2.73, "lower_mark_eV": -7.3, "upper_mark_eV": -1.0}, "Se 4p": {"electrons_per_atom": 1.4, "centre_eV": -5.38, "lower_mark_eV": -5.8, "upper_mark_eV": -4.1}, "O 2p": {"electrons_per_atom": 4.9, "centre_eV": -2.29, "lower_mark_eV": -6.0, "upper_mark_eV": -0.7}}, "shares_within_0.3_eV_of_the_valence_band_top_percent": {"O 2p": 62, "Tl 6s": 34, "Tl 6p": 1, "the rest": 2}, "shares_within_0.3_eV_of_the_conduction_band_bottom_percent": {"Tl 6p": 64, "O 2p": 12, "Se 4p": 1, "Tl 6s": 1, "the rest": 22}, "shares_of_the_highest_filled_state_percent": {"O 2p": 63, "Tl 6s": 35, "the rest": 1}, "shares_of_the_lowest_empty_state_percent": {"Tl 6p": 66, "O 2p": 10, "Se 4p": 1, "the rest": 23}}, "ground_state": {"method": "r²SCAN", "program": "our DFT code", "energy_above_hull_meV_per_atom": 10, "magnetic_order": "none"}, "notes_on_the_results": {"notes": ["The highest energy at which Rb 4p holds most of the states is −8.09 eV, and the next band begins 2.10 eV above that."]}, "run_times": {"this_property": ["Our DFT code, r²SCAN single point with density of states (14 atoms, 75 k-points, 847-point k-mesh for the density of states): 14 s on 16 vCPUs (Intel Xeon)."]}}